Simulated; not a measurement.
{"formula": "RbCrP2Se5S2", "space_group": "C2", "property": "band gap", "method": {"name": "HSE06, without phonons or spin–orbit coupling", "program": "dft", "known_error": "In our tests on 44 magnetic insulators of 3d metals, HSE06 missed the measured gap, mostly an edge of absorption, by 0.7 eV on average, and was usually too wide."}, "notes": ["Whether the gap is direct is judged in the zone of the magnetic cell, which is twice as large as the crystal's primitive cell and folds its bands.", "HSE06 can open a false gap in a magnetic chalcogenide, pnictide or intermetallic compound of V, Cr, Fe, Co or Ni that is really a metal, or make a real gap far too wide: in one of our tests three times the measured one.", "Excitations within a partly filled d shell can absorb light far below this gap.", "The remaining notes are on the crystal's structure and ground state.", "r²SCAN+rVV10 can choose the wrong magnetic order, or give one to a crystal that really has none."], "caution": "The crystal's structure or ground state is in some doubt; see the notes after the results.", "values": {"band_gap_eV": 2.7, "gap_type": "direct", "least_direct_gap_eV": 2.7}, "structure": {"cell": {"a": 8.9, "b": 9.87, "c": 6.728, "beta": 99.9}, "sites": [["Rb", "2a", 0, 0, 0], ["Cr", "2b", 0, 0.5171, 0.5], ["P", "4c", 0.2073, 0.1645, 0.5777], ["Se", "2b", 0, 0.0229, 0.5], ["Se", "4c", 0.1505, 0.343, 0.7402], ["Se", "4c", 0.1836, 0.6933, 0.6862], ["S", "4c", 0.1503, 0.5409, 0.2364]], "relaxed_in": "r²SCAN+rVV10", "starting_structure": "a calculated one from the Open Quantum Materials Database"}, "ground_state": {"method": "r²SCAN+rVV10", "program": "dft", "energy_above_hull_meV_per_atom": 1, "band_gap_eV": 1.96, "magnetic_order": "antiferromagnetic"}, "notes_on_the_results": {"notes": ["The remaining notes are on the crystal's structure and ground state.", "The crystal's relaxation moved far from the starting structure."]}, "run_times": {"this_property": ["HSE06 single point with band energies (22 atoms, 12 k-points, bands at 7 k-points, spin-polarised): 90 s on 16 vCPUs (Intel Xeon)."]}}